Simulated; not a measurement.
{"formula": "KZn4(BO3)3", "space_group": "P2/c", "property": "spin–orbit splittings at the band edges", "method": {"name": "r²SCAN with spin–orbit coupling", "program": "dft", "known_error": "In our tests on 11 semiconductors with no atom heavier than tellurium, r²SCAN's split-off energies were typically 5% under the measured ones (in Carrier and Wei, arXiv:cond-mat/0403409), while its gaps are usually too narrow, and its spin splittings have had only one test against measurement (Sakano et al., arXiv:1205.3005)."}, "notes": ["The bands, and so the gap, were made self-consistent with spin–orbit coupling, with no atom moved.", "The crystal has an inversion, which with time reversal keeps every level twofold, so no band's spins are split.", "Coordinates of k are in the reciprocal axes of the conventional cell.", "The remaining notes are on the crystal's structure and ground state.", "The gap in r²SCAN is typically 20 to 30% too narrow, by our tests."], "values": {"r²SCAN_gap_without_the_coupling_eV": 3.43, "r²SCAN_gap_with_the_coupling_eV": 3.43, "valence_top_at": "zone-boundary point k = (0.5, 0.5, −0.5)", "conduction_bottom_at": "Γ", "valence_spin_splitting_meV": 0, "valence_spin_splitting_coefficient_α_eV_Å": 0, "conduction_spin_splitting_meV": 0, "conduction_spin_splitting_coefficient_α_eV_Å": 0}, "structure": {"cell": {"a": 6.891, "b": 4.99, "c": 12.508, "beta": 92.81}, "sites": [["K", "2e", 0, 0.2012, 0.25], ["Zn", "4g", 0.208, 0.337, 0.5601], ["Zn", "4g", 0.4881, 0.1515, 0.1231], ["B", "2f", 0.5, 0.6557, 0.25], ["B", "4g", 0.1868, 0.1507, 0.9502], ["O", "2f", 0.5, 0.3793, 0.25], ["O", "4g", 0.039, 0.2497, 0.8882], ["O", "4g", 0.2576, 0.1091, 0.4337], ["O", "4g", 0.2742, 0.2943, 0.0347], ["O", "4g", 0.4072, 0.2066, 0.6674]], "relaxed_in": "r²SCAN", "starting_structure": "a measured one from the Crystallography Open Database"}, "ground_state": {"method": "r²SCAN", "program": "dft", "energy_above_hull_meV_per_atom": 14, "magnetic_order": "none"}, "notes_on_the_results": {"notes": ["Without the coupling, neither edge is a threefold level that lies clear of the other bands, so no split-off energy is given."]}, "run_times": {"this_property": ["r²SCAN+SOC single point with band energies (34 atoms, 24 k-points, with a search for the band edges over many further k-points): 22 s on 16 vCPUs (AMD EPYC)."]}}